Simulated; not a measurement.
{"material": "ZrO2 with Ti on 6.25% of the cation sites, as a (111) film at -1% biaxial strain", "series": ["Fluorite oxides with 2 Ti on cation sites, in a cell of 32 formula units, as a (111) film at -1% strain: the host changes", "ZrO2 with 2 X on cation sites, in a cell of 32 formula units, as a (111) film at -1% strain: the element X changes", "ZrO2 with 2 Ti on cation sites, in a cell of 32 formula units, as a (111) film: the strain changes"], "method": "Plane-wave PAW DFT in our DFT code, with static nuclei, in a neutral periodic cell of 32 formula units, Zr30Ti2O64. Structures were searched with the learned potential PET-MAD, which also proposed the steps, and relaxed on r²SCAN+rVV10's forces at the k-point (¼, ¼, ¼). Values in r²SCAN, PBEsol and LDA are each relaxed again in that functional, on its own lattice, and HSE06's are single points on the r²SCAN+rVV10 structures. Energies, gaps and charges are taken on four k-points that include Γ, after a search for lower electronic states, which also tries spin in the main method, and in the others if the gap is narrow. A gap is between the last filled and the first empty level there, a defect's included. The smooth cutoff is centred at 570 eV, or 510 eV in HSE06. The film is a bulk cell with no surfaces, whose plane is held at this strain from the same composition's stress-free polar phase (positive is tensile). It can stretch and shear out of that plane. The polar phase's long axis is a, its polar and spacer layers alternate along b, and its polar axis is c. Space groups are those of the pure oxides. The starting state was tested for a plateau by relaxing its atoms further, towards 0.001 eV/Å, and then its cell if they moved, and any fall of over 0.5 meV per formula unit was kept. The reversed states and any minimum on a route weren't tested so. The cations are in one fixed quasi-random arrangement. Coordinations are Hoppe's effective ones, with their weighted bond lengths. The dopants' and vacancies' sites aren't searched again in the reversed state, so it can differ in energy. Uniform reversal is a climbing elastic band on which the rows of anions along c are held in step, as is the ions' net shift along a and b. The atoms are otherwise free. A barrier is its top over the starting state. That top wasn't tested for a second unstable direction, so a lower way may lie beside it. The polarisation is half the charge that a reversal moves along c, by Berry phases. Those phases, and the images' and the reversed state's energies, are at (¼, ¼, ¼). The steepest slope is the field along c at which the band's own path would run downhill throughout. Nothing is relaxed in a field, so it only estimates the intrinsic coercive field. Real films switch by nuclei and moving walls, at lower fields. The free path holds no atoms, and its barrier depends on the cell's size. It was searched with PET-MAD, on which its way between the saddles rests. The other methods have only the saddle that is highest in the main one.", "known_errors": ["The checks against measurements give mean differences, for r²SCAN+rVV10 unless another method is named. Our marks were set beforehand. A value's is in brackets, and changes between compositions or stresses have to be within 50% of their size, with 80% going the right way.", "The polarisation by the tetragonal route, against spontaneous ones inferred from Y-doped HfO2 films: 12% off on 3 values (mark 20%). This met our marks.", "That polarisation, against √3 times the remanent one of (111) HfO2 films with Ce, Y or Zr: 2.1 times as large on 5 values (mark 20%); the changes are 46% off; 2 of 2 go the right way. This missed our marks. A remanent value counts only the part of a film that is polar and switches.", "The steepest slope of a uniform reversal's energy against its polarisation, on the route where it's least, against the coercive fields along c of (111) HfO2 films with Ce, Y or Zr: 7.7 times as large on 5 values (mark 50%). This missed our marks. Films switch by nuclei and moving walls.", "Barriers have no measured values. Other dopants weren't checked, nor the effects of vacancies or strain.", "VASP's r²SCAN+rVV10 differs by 4% on 22 barriers (of 74 meV per formula unit on average).", "In undoped crystals, on 24 barriers (of 106 meV per formula unit on average), the differences from the RPA are 5% for r²SCAN+rVV10, 7% for r²SCAN, 5% for PBEsol, 9% for LDA and 12% for HSE06.", "The free path is searched twice, the second time harder, and the lower sound one is kept. ", "Our DFT code warns that the Berry phases' mesh is coarse, but 2×2×4 k-points changed 15 polarisations by 0.3% at most.", "Another quasi-random arrangement of the dopants changed 48 uniform barriers by 11% on average, and 37 meV per formula unit at most."], "starting_state": {"r²SCAN+rVV10": {"a_b_c_A": [5.239, 5.019, 5.048], "angles_deg": [89.3, 89.3, 89.4], "volume_per_cation_site_A3": 33.18, "by_element": {"Ti": {"coordination": 6.0, "bond_A": 2.018, "bader_charge_e": 2.35}, "Zr": {"coordination": 6.8, "bond_A": 2.137, "bader_charge_e": 2.69}, "O": {"coordination": 3.4, "bond_A": 2.126, "bader_charge_e": -1.33}}, "mean_anion_shifts_from_fluorite_A": {"tetragonal_along_a": 0.36, "polar_along_c": 0.294, "antipolar_along_c": 0.288}, "mean_stress_in_the_plane_GPa": -3.9}, "gap_eV": {"r²SCAN+rVV10": 3.45, "HSE06": 4.72}}, "uniform_reversal": {"by the tetragonal structure": {"motion": "The threefold oxygens go back through their fluorite sites, and the same layers end polar.", "barrier_meV_per_formula_unit": {"r²SCAN+rVV10": 35.1, "r²SCAN": 31.6, "PBEsol": 35.2, "LDA": 38.3, "HSE06": 29.0}, "polarisation_uC_per_cm2": {"r²SCAN+rVV10": 55.7, "r²SCAN": 52.7, "PBEsol": 56.6, "LDA": 59.3}, "steepest_slope_as_a_field_there_and_back_MV_per_cm": {"r²SCAN+rVV10": [9.4, 9.0], "r²SCAN": [8.4, 8.7], "PBEsol": [9.5, 9.3], "LDA": [11.0, 8.9]}, "reversed_state's_energy_meV_per_formula_unit": {"r²SCAN+rVV10": 0.5, "r²SCAN": 0.1, "PBEsol": 0.4, "LDA": 0.6}, "r²SCAN+rVV10": {"tetragonal_minimum": "yes", "polarisation_normal_to_the_film_uC_per_cm2": 32.8, "anions'_mean_travel_against_the_cations_A": 0.583, "effective_charge_of_an_anion_over_that_travel_e": -1.98, "images": {"charge_switched_uC_per_cm2": [0.0, 7.8, 16.7, 28.4, 35.3, 44.5, 55.3, 69.5, 83.4, 89.4, 96.2, 103.5, 111.3], "energy_meV_per_formula_unit": [0.0, 7.3, 24.0, 35.2, 31.9, 21.1, 13.2, 23.2, 33.7, 30.5, 20.6, 7.3, 0.5], "largest_force_left_eV_per_A": 0.03}}, "top": {"r²SCAN+rVV10": {"a_b_c_A": [5.246, 5.047, 5.065], "angles_deg": [88.8, 89.1, 89.0], "volume_per_cation_site_A3": 33.51, "by_element": {"Ti": {"coordination": 4.7, "bond_A": 1.932, "bader_charge_e": 2.35}, "Zr": {"coordination": 6.3, "bond_A": 2.127, "bader_charge_e": 2.69}, "O": {"coordination": 3.1, "bond_A": 2.113, "bader_charge_e": -1.33}}, "mean_anion_shifts_from_fluorite_A": {"tetragonal_along_a": 0.326, "polar_along_c": 0.142, "antipolar_along_c": 0.119}, "mean_stress_in_the_plane_GPa": -3.6}, "gap_eV": {"r²SCAN+rVV10": 3.6, "HSE06": 4.87}}}, "with the layers changing roles": {"motion": "The spacer layers turn polar as the polar ones turn into spacers. Halfway is the Pbcn structure, or the tetragonal one where the antipolar shift vanishes.", "barrier_meV_per_formula_unit": {"r²SCAN+rVV10": 38.7, "r²SCAN": 35.0, "PBEsol": 38.7, "LDA": 38.4, "HSE06": 34.2}, "polarisation_uC_per_cm2": {"r²SCAN+rVV10": 56.2, "r²SCAN": 53.5, "PBEsol": 57.1, "LDA": 59.6}, "steepest_slope_as_a_field_there_and_back_MV_per_cm": {"r²SCAN+rVV10": [9.5, 9.5], "r²SCAN": [8.8, 8.6], "PBEsol": [9.9, 9.8], "LDA": [10.5, 10.5]}, "reversed_state's_energy_meV_per_formula_unit": {"r²SCAN+rVV10": 0.0, "r²SCAN": 0.0, "PBEsol": 0.0, "LDA": 0.0}, "antipolar_shift_near_halfway_A": {"r²SCAN+rVV10": 0.01, "r²SCAN": 0.01, "PBEsol": 0.01, "LDA": 0.0}, "r²SCAN+rVV10": {"polarisation_normal_to_the_film_uC_per_cm2": 33.1, "anions'_mean_travel_against_the_cations_A": 0.589, "effective_charge_of_an_anion_over_that_travel_e": -1.98, "images": {"charge_switched_uC_per_cm2": [0.0, 9.5, 20.2, 31.3, 42.5, 50.7, 58.5, 64.5, 70.6, 80.9, 91.7, 102.7, 112.4], "energy_meV_per_formula_unit": [0.0, 9.6, 29.7, 38.9, 32.2, 25.5, 25.0, 27.1, 31.8, 38.9, 30.4, 10.0, 0.0], "largest_force_left_eV_per_A": 0.06}}, "top": {"r²SCAN+rVV10": {"a_b_c_A": [5.245, 5.049, 5.064], "angles_deg": [88.8, 89.1, 89.0], "volume_per_cation_site_A3": 33.51, "by_element": {"Ti": {"coordination": 4.9, "bond_A": 1.954, "bader_charge_e": 2.35}, "Zr": {"coordination": 6.3, "bond_A": 2.127, "bader_charge_e": 2.69}, "O": {"coordination": 3.1, "bond_A": 2.114, "bader_charge_e": -1.33}}, "mean_anion_shifts_from_fluorite_A": {"tetragonal_along_a": 0.32, "polar_along_c": 0.125, "antipolar_along_c": 0.103}, "mean_stress_in_the_plane_GPa": -3.1}, "gap_eV": {"r²SCAN+rVV10": 3.49, "HSE06": 4.77}}}, "across the cation planes": {"motion": "The threefold oxygens go on through a plane of cations, by the Pbcm structure. That moves charge the opposite way to the other two routes.", "barrier_meV_per_formula_unit": {"r²SCAN+rVV10": 110.3, "r²SCAN": 123.5, "PBEsol": 114.8, "LDA": 111.2, "HSE06": 141.9}, "polarisation_uC_per_cm2": {"r²SCAN+rVV10": 66.4, "r²SCAN": 68.8, "PBEsol": 66.0, "LDA": 65.2}, "steepest_slope_as_a_field_there_and_back_MV_per_cm": {"r²SCAN+rVV10": [12.4, 12.5], "r²SCAN": [13.3, 13.3], "PBEsol": [13.2, 13.2], "LDA": [13.7, 13.6]}, "reversed_state's_energy_meV_per_formula_unit": {"r²SCAN+rVV10": -1.9, "r²SCAN": -2.4, "PBEsol": -1.7, "LDA": -1.5}, "r²SCAN+rVV10": {"polarisation_normal_to_the_film_uC_per_cm2": 39.2, "anions'_mean_travel_against_the_cations_A": 0.681, "effective_charge_of_an_anion_over_that_travel_e": -2.02, "images": {"charge_switched_uC_per_cm2": [0.0, 8.5, 19.4, 32.9, 48.5, 65.5, 83.8, 99.9, 113.3, 124.2, 132.8], "energy_meV_per_formula_unit": [0.0, 7.2, 31.0, 65.0, 96.7, 110.3, 95.1, 61.7, 27.4, 4.7, -1.9], "largest_force_left_eV_per_A": 0.04}}, "top": {"r²SCAN+rVV10": {"a_b_c_A": [5.259, 4.977, 4.989], "angles_deg": [90.5, 89.8, 89.6], "volume_per_cation_site_A3": 32.65, "by_element": {"Ti": {"coordination": 5.5, "bond_A": 1.976, "bader_charge_e": 2.34}, "Zr": {"coordination": 6.2, "bond_A": 2.125, "bader_charge_e": 2.68}, "O": {"coordination": 3.0, "bond_A": 2.1, "bader_charge_e": -1.33}}, "mean_anion_shifts_from_fluorite_A": {"tetragonal_along_a": 0.368, "polar_along_c": 0.623, "antipolar_along_c": 0.623}, "mean_stress_in_the_plane_GPa": -1.5}, "gap_eV": {"r²SCAN+rVV10": 3.58, "HSE06": 4.8}}}}, "easiest_uniform_route": {"r²SCAN+rVV10": "by the tetragonal structure", "r²SCAN": "by the tetragonal structure", "PBEsol": "by the tetragonal structure", "LDA": "by the tetragonal structure or with the layers changing roles (within 2 meV)", "HSE06": "by the tetragonal structure"}, "lowest_free_path_found": {"search": "PET-MAD relaxed 14 paths, towards 3 reversed states. The one that was kept, by its r²SCAN+rVV10 top, began as the route with the layers changing roles, taken as a moving front. It has 2 high summits in PET-MAD, of which r²SCAN+rVV10 refined 2.", "barrier_meV_per_formula_unit": {"r²SCAN+rVV10": 28.2, "r²SCAN": 24.1, "PBEsol": 28.2, "LDA": 30.1, "HSE06": 20.9}, "r²SCAN+rVV10": {"barrier_eV_per_cell": 0.9, "barrier_over_the_lowest_uniform_one": 0.8, "rows_of_oxygen_at_the_top": {"under a fifth of the way": 2, "on their way": 7, "over four fifths of the way": 7}}, "top": {"r²SCAN+rVV10": {"a_b_c_A": [5.256, 5.051, 5.076], "angles_deg": [88.6, 88.9, 88.8], "volume_per_cation_site_A3": 33.67, "by_element": {"Ti": {"coordination": 4.8, "bond_A": 1.922, "bader_charge_e": 2.34}, "Zr": {"coordination": 6.3, "bond_A": 2.13, "bader_charge_e": 2.69}, "O": {"coordination": 3.1, "bond_A": 2.114, "bader_charge_e": -1.33}}, "mean_anion_shifts_from_fluorite_A": {"tetragonal_along_a": 0.333, "polar_along_c": -0.136, "antipolar_along_c": 0.12}, "mean_stress_in_the_plane_GPa": -2.4}, "gap_eV": {"r²SCAN+rVV10": 3.7, "HSE06": 4.97}}}, "changes": {"from": "ZrO2 with Ti on 6.25% of the cation sites, as a (111) film at 0% biaxial strain", "the barrier to uniform reversal by the tetragonal structure, in meV per formula unit": {"r²SCAN+rVV10": -1.9, "r²SCAN": -4.1, "PBEsol": -2.2, "LDA": 0.8, "HSE06": -5.4, "methods_agree_on_the_sign": "too close to tell"}, "the barrier to uniform reversal with the layers changing roles, in meV per formula unit": {"r²SCAN+rVV10": 1.1, "r²SCAN": 1.1, "PBEsol": 0.2, "LDA": 0.1, "HSE06": -0.4, "methods_agree_on_the_sign": "too close to tell", "note": "The other case's record lists a doubt on this."}, "the barrier to uniform reversal across the cation planes, in meV per formula unit": {"r²SCAN+rVV10": -10.7, "r²SCAN": -11.4, "PBEsol": -9.8, "LDA": -10.8, "HSE06": -11.5, "methods_agree_on_the_sign": "yes"}, "the barrier on the lowest free path found, in meV per formula unit": {"r²SCAN+rVV10": -2.0, "r²SCAN": -3.1, "PBEsol": -3.4, "LDA": -2.2, "HSE06": -4.5, "methods_agree_on_the_sign": "too close to tell"}, "the polarisation that reverses by the tetragonal structure, in μC/cm²": {"r²SCAN+rVV10": 2.9, "r²SCAN": 3.4, "PBEsol": 2.7, "LDA": 2.4, "methods_agree_on_the_sign": "yes"}, "the polarisation that reverses across the cation planes, in μC/cm²": {"r²SCAN+rVV10": -1.9, "r²SCAN": -2.3, "PBEsol": -1.8, "LDA": -1.4, "methods_agree_on_the_sign": "yes"}}, "r²SCAN+rVV10_structure_at_the_top_by_the_tetragonal_structure": {"cell_A": [[10.49, 0.113, 0.095], [0.067, 10.093, 0.095], [0.067, 0.113, 10.129]], "fractional_positions": {"Ti": "0.0072 0.9969 0.0035; 0.2361 0.5065 0.2651", "Zr": "0.0096 0.0041 0.5059; 0.9903 0.2382 0.2512; 0.9902 0.2406 0.7598; 0.0064 0.4967 0.0114; 0.0068 0.5005 0.5092; 0.9936 0.7476 0.2570; 0.9960 0.7485 0.7615; 0.2457 0.0116 0.2603; 0.2441 0.0042 0.7656; 0.2612 0.2584 0.0249; 0.2587 0.2484 0.5148; 0.2399 0.5040 0.7621; 0.2560 0.7481 0.0124; 0.2530 0.7448 0.5065; 0.5024 0.0039 0.0125; 0.5051 0.0006 0.5109; 0.4982 0.2505 0.2654; 0.4888 0.2476 0.7603; 0.5104 0.5095 0.0075; 0.5098 0.5027 0.5083; 0.4892 0.7439 0.2564; 0.4844 0.7444 0.7534; 0.7425 0.0013 0.2611; 0.7393 0.0062 0.7613; 0.7564 0.2455 0.0078; 0.7617 0.2447 0.5094; 0.7455 0.5059 0.2580; 0.7442 0.5082 0.7586; 0.7589 0.7487 0.0100; 0.7623 0.7466 0.5114", "O": "0.1465 0.1377 0.1407; 0.1084 0.1411 0.3906; 0.1444 0.1327 0.6422; 0.0934 0.1190 0.8926; 0.0910 0.3894 0.1625; 0.1768 0.4031 0.4097; 0.0876 0.3865 0.6577; 0.1615 0.3837 0.9084; 0.1515 0.6313 0.1481; 0.1023 0.6380 0.3925; 0.1430 0.6338 0.6416; 0.1040 0.6298 0.8938; 0.0832 0.8896 0.1383; 0.1606 0.8885 0.3942; 0.0885 0.8853 0.6466; 0.1569 0.8783 0.8951; 0.3983 0.1295 0.1418; 0.3554 0.1119 0.3921; 0.3949 0.1159 0.6418; 0.3465 0.1213 0.8944; 0.3338 0.3769 0.1770; 0.4249 0.3471 0.4273; 0.3337 0.3574 0.6674; 0.4156 0.3623 0.9187; 0.3991 0.6294 0.1246; 0.3483 0.6085 0.3732; 0.3909 0.6164 0.6274; 0.3531 0.6197 0.8801; 0.3363 0.8698 0.1553; 0.4144 0.8513 0.4147; 0.3329 0.8592 0.6575; 0.4110 0.8642 0.9072; 0.6484 0.1375 0.1419; 0.6072 0.1334 0.3910; 0.6434 0.1400 0.6401; 0.5993 0.1394 0.8926; 0.5872 0.3955 0.1609; 0.6686 0.3902 0.4079; 0.5848 0.3972 0.6651; 0.6675 0.3973 0.9113; 0.6463 0.6360 0.1355; 0.6052 0.6341 0.3842; 0.6425 0.6374 0.6350; 0.6056 0.6425 0.8851; 0.5822 0.8967 0.1672; 0.6648 0.8930 0.4171; 0.5830 0.8960 0.6679; 0.6653 0.8999 0.9197; 0.9018 0.1016 0.1275; 0.8574 0.1164 0.3819; 0.8947 0.1140 0.6346; 0.8485 0.1221 0.8811; 0.8389 0.3547 0.1584; 0.9221 0.3560 0.4079; 0.8365 0.3603 0.6576; 0.9145 0.3607 0.9078; 0.8987 0.6132 0.1373; 0.8553 0.6155 0.3862; 0.8970 0.6174 0.6374; 0.8557 0.6222 0.8852; 0.8292 0.8478 0.1696; 0.9152 0.8608 0.4099; 0.8347 0.8569 0.6667; 0.9166 0.8699 0.9160"}}, "run_times": ["tighter r²SCAN+rVV10 relaxations of the phases in our DFT code, 6 runs (96 atoms): 61 to 119 s each on 8 vCPUs (AMD EPYC, Intel Xeon).", "one route's r²SCAN+rVV10 relaxations and elastic bands in our DFT code, with starts and steps from PET-MAD, 3 runs (96 atoms): 998 to 1,883 s each on 8 vCPUs (Intel Xeon).", "a search for paths with PET-MAD, and its r²SCAN+rVV10 saddles in our DFT code, 2 runs (96 atoms): 1,301 to 1,712 s each on 16 vCPUs (Intel Xeon).", "r²SCAN+rVV10 single points in our DFT code, with a search for lower electronic states and Bader charges (96 atoms): 1,159 s on 8 vCPUs (AMD EPYC).", "the phases, bands and saddle relaxed again in r²SCAN, in our DFT code, with steps from PET-MAD (96 atoms): 1,856 s on 8 vCPUs (AMD EPYC).", "tighter r²SCAN relaxations of the phases in our DFT code (96 atoms): 272 s on 8 vCPUs (Intel Xeon).", "r²SCAN single points in our DFT code, with a search for lower electronic states (96 atoms): 1,259 s on 8 vCPUs (Intel Xeon).", "the phases, bands and saddle relaxed again in PBEsol, in our DFT code, with steps from PET-MAD (96 atoms): 1,109 s on 8 vCPUs (Intel Xeon).", "tighter PBEsol relaxations of the phases in our DFT code (96 atoms): 388 s on 8 vCPUs (Intel Xeon).", "PBEsol single points in our DFT code, with a search for lower electronic states (96 atoms): 462 s on 8 vCPUs (Intel Xeon).", "the phases, bands and saddle relaxed again in LDA, in our DFT code, with steps from PET-MAD (96 atoms): 1,176 s on 8 vCPUs (AMD EPYC).", "tighter LDA relaxations of the phases in our DFT code (96 atoms): 371 s on 8 vCPUs (Intel Xeon).", "LDA single points in our DFT code, with a search for lower electronic states (96 atoms): 203 s on 8 vCPUs (Intel Xeon).", "HSE06 single points in our DFT code, with a search for lower electronic states (96 atoms): 1,752 s on 16 vCPUs (AMD EPYC).", "r²SCAN+rVV10 single points in our DFT code, with a search for lower electronic states and Berry phases (96 atoms): 4,374 s on 8 vCPUs (Intel Xeon).", "r²SCAN single points in our DFT code, with a search for lower electronic states and Berry phases (96 atoms): 2,341 s on 8 vCPUs (Intel Xeon).", "PBEsol single points in our DFT code, with a search for lower electronic states and Berry phases (96 atoms): 615 s on 8 vCPUs (AMD EPYC).", "LDA single points in our DFT code, with a search for lower electronic states and Berry phases (96 atoms): 978 s on 8 vCPUs (Intel Xeon)."]}